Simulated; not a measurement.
{"formula": "C20H34N4O4S2", "space_group": "P-1", "property": "Bader charges", "method": {"name": "r²SCAN+rVV10, with Bader's analysis of the density", "program": "our DFT code", "known_error": "In our tests on over 100 crystals, our DFT code's and VASP's mean charges of an element differed by 0.01 e in the median, and by about 0.3 e at most, in perchlorates, where our DFT code's match a calculation with all the electrons."}, "notes": ["Sites are numbered by element in the order of the structure's list, and are given only where an element's atoms differ by 0.05 e or more.", "A Bader charge is not an oxidation state: in a salt it's usually smaller, and in an alloy it also counts how the atoms share the space.", "Our own script averages the atoms' charges, and gives any maximum of the density on a bond between two like atoms of a non-metal or metalloid to those atoms.", "The remaining notes are on the crystal's structure and ground state.", "In a crystal of molecules, the gap in r²SCAN+rVV10 was typically 35 to 45% narrower than by G₀W₀ in our tests."], "values": {"mean_charges_e": {"C": 0.31, "H": 0.11, "O": -1.27, "N": -1.33, "S": 0.21}, "charges_of_unlike_sites_e": {"C1": 0.03, "C2": 0.46, "C3": 0.04, "C4": 1.07, "C5": -0.2, "C6": 0.03, "C7": 0.0, "C8": 0.03, "C9": 0.02, "C10": 1.66, "H1": -0.02, "H2": -0.01, "H3": 0.01, "H4": -0.01, "H5": 0.07, "H6": 0.04, "H7": 0.49, "H8": -0.01, "H9": 0.0, "H10": 0.06, "H11": 0.63, "H12": -0.02, "H13": 0.5, "H14": -0.01, "H15": 0.05, "H16": 0.04, "H17": 0.03}, "mean_basin_volumes_Å3": {"C": 8.3, "H": 5.9, "O": 17.5, "N": 15.4, "S": 26.2}}, "structure": {"cell": {"a": 7.696, "b": 7.427, "c": 10.97, "alpha": 76.38, "beta": 83.64, "gamma": 66.33}, "sites": [["C", "2i", 0.0561, 0.183, 0.0666], ["C", "2i", 0.0811, 0.4619, 0.7116], ["C", "2i", 0.0911, 0.8495, 0.8357], ["C", "2i", 0.1053, 0.2623, 0.416], ["C", "2i", 0.2188, 0.4822, 0.6279], ["C", "2i", 0.2604, 0.0386, 0.0954], ["C", "2i", 0.288, 0.6952, 0.874], ["C", "2i", 0.3965, 0.0695, 0.9879], ["C", "2i", 0.4245, 0.3529, 0.6277], ["C", "2i", 0.4479, 0.7145, 0.788], ["H", "2i", 0.0179, 0.1722, 0.9758], ["H", "2i", 0.0468, 0.3375, 0.0551], ["H", "2i", 0.0581, 0.839, 0.7439], ["H", "2i", 0.0871, 1.0016, 0.8247], ["H", "2i", 0.1055, 0.3417, 0.7939], ["H", "2i", 0.2945, 0.5429, 0.8814], ["H", "2i", 0.2696, 0.0236, 0.5476], ["H", "2i", 0.2709, 0.8826, 0.1151], ["H", "2i", 0.3025, 0.0602, 0.1815], ["H", "2i", 0.3216, 0.696, 0.9682], ["H", "2i", 0.2724, 0.4023, 0.2343], ["H", "2i", 0.3526, 0.0486, 0.9021], ["H", "2i", 0.3856, 0.1052, 0.413], ["H", "2i", 0.3836, 0.2262, 0.969], ["H", "2i", 0.4517, 0.2175, 0.701], ["H", "2i", 0.4723, 0.3056, 0.5385], ["H", "2i", 0.5128, 0.4282, 0.6454], ["O", "2i", 0.3853, 0.4188, 0.1734], ["O", "2i", 0.4238, 0.8442, 0.6904], ["N", "2i", 0.0998, 0.3961, 0.3117], ["N", "2i", 0.263, 0.1047, 0.4588], ["S", "2i", 0.1156, 0.6955, 0.5104]], "relaxed_in": "r²SCAN+rVV10", "starting_structure": "a measured one from the Crystallography Open Database"}, "ground_state": {"method": "r²SCAN+rVV10", "program": "our DFT code", "energy_above_hull_meV_per_atom": 118, "magnetic_order": "none"}, "notes_on_the_results": {"notes": ["The remaining notes are on the crystal's structure and ground state.", "Its volume ends 8% smaller than in the measured structure from which it began. The calculation leaves out thermal and zero-point expansion."]}, "run_times": {"this_property": ["Our DFT code, r²SCAN+rVV10 single point with Bader charges (64 atoms, 75 k-points): 34 s on 16 vCPUs (AMD EPYC)."]}}